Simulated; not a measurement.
{"formula": "BeInAlSe4", "space_group": "I-4", "property": "refractive index and optical absorption", "method": {"name": "r²SCAN by independent particles, moved to HSE06's gap, without excitons, local fields, phonons or spin–orbit coupling", "program": "dft", "known_error": "In our tests on 54 crystals with direct gaps over 1.2 eV, it missed the refractive index measured below the gap by 3% on average, while Abbe numbers were about a quarter too high, and absorption near the edge was often only half the measured."}, "notes": ["The onsets share the error of HSE06's gap. In our tests on 150 semiconductors to which it gave 1 to 4 eV, HSE06 missed the measured gap by 0.3 eV on average, and was up to about 1 eV too narrow in ionic ones.", "The remaining notes are on the crystal's structure and ground state.", "The gap in r²SCAN is typically 20 to 30% too narrow, by our tests."], "caution": "Some of these results are doubtful; see the notes after them.", "values": {"refractive_index_at_long_wavelengths": 2.46, "electronic_permittivity": 6.07, "refractive_index_at_589_nm": 2.63, "refractive_index_at_589_nm_by_polarisation": {"across c": 2.65, "along c": 2.59}, "birefringence_at_long_wavelengths": 0.05, "birefringence_at_589_nm": 0.063, "abbe_number": null, "onset_of_direct_absorption_at_1_per_μm_eV": 2.65, "onset_above_band_gap_eV": 0.05, "onset_of_direct_absorption_at_10_per_μm_eV": 3.44, "direct_absorption_at_589_nm_per_μm": 0, "efficiency_of_an_ideal_solar_cell_0.5_μm_thick_by_direct_absorption_percent": 9.3}, "structure": {"cell": {"a": 5.577, "c": 10.839}, "sites": [["Be", "2a", 0, 0, 0], ["In", "2b", 0, 0, 0.5], ["Al", "2c", 0, 0.5, 0.25], ["Se", "8g", 0.2181, 0.2283, 0.869]], "relaxed_in": "r²SCAN", "starting_structure": "a calculated one, made by putting other elements into a structure from the Materials Project or the Crystallography Open Database and relaxing it with the learned potential PET-OMat"}, "ground_state": {"method": "r²SCAN", "program": "dft", "energy_above_hull_meV_per_atom": 4, "magnetic_order": "none"}, "notes_on_the_results": {"notes": ["Every transition is moved up by 0.46 eV, which makes the least direct gap 2.61 eV, as in HSE06. That is also its band gap.", "The transition across r²SCAN's least direct gap, at Γ, is allowed: its Kane energy 2|p|²/m is 4.63 eV, as a mean over polarisations (6.9 across c and 0.00 along c). That is summed over the 2 transitions within about 0.03 eV of the lowest. Another strong transition lies only 0.11 eV higher, and isn't counted.", "Some polarisation reaches 1 per μm at 2.63 eV, and at 2.74 eV all of them do, a spread of 0.11 eV. By axis, it is first reached at 2.63 eV across c and 2.74 eV along c.", "Up to 10 eV, the mean ε₂, smoothed by 0.1 eV, has peaks of 7.5 at 4.8 eV and 11 at 6.8 eV.", "The mean index rises by 0.1772 from 656 to 486 nm, for an Abbe number of 9.2, which doesn't count, since the crystal absorbs at or near those wavelengths.", "Sunlight (AM1.5G) offers 4.9 mA/cm² above the band gap of 2.61 eV, of which a film 500 nm thick on a mirror, with no reflection at its front, absorbs 4.4. With only the radiative loss of a perfect absorber with that gap, a film's efficiency would be 9.3%.", "Spin–orbit coupling, which is left out, narrows the least direct gap by 0.14 eV, and may move the onsets by as much."]}, "run_times": {"this_property": ["HSE06 single point with band energies (7 atoms, 4×4×4 k-mesh, bands at 1 k-point): 21 s on 16 vCPUs (Intel Xeon).", "r²SCAN single point with independent-particle optics (7 atoms, 5×5×5 k-mesh, 73 bands, k·p interpolation between the k-points): 48 s on 4 vCPUs (Intel Xeon).", "r²SCAN single point with independent-particle optics (7 atoms, 5×5×5 k-mesh, 1 k-point for the optics, 13 empty bands): 19 s on 4 vCPUs (Intel Xeon).", "Together these used 10 vCPU-minutes."]}}